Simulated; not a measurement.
{"formula": "NiFeIrO6", "space_group": "P-31c", "property": "Bader charges", "method": {"name": "r²SCAN+U (U = 2.4 eV on Ni and 2.5 eV on Fe), with Bader's analysis of the density", "program": "our DFT code", "known_error": "In our tests on over 100 crystals, our DFT code's and VASP's mean charges of an element differed by 0.01 e in the median, and by about 0.3 e at most, in perchlorates, where our DFT code's match a calculation with all the electrons."}, "notes": ["A Bader charge is not an oxidation state: in a salt it's usually smaller, and in an alloy it also counts how the atoms share the space.", "Our own script averages the atoms' charges, and gives any maximum of the density on a bond between two like atoms of a non-metal or metalloid to those atoms.", "Electrons between the atoms, as in an electride, count as an atom's unless the density has a maximum there.", "The values leave out spin–orbit coupling.", "The remaining notes are on the crystal's structure and ground state.", "The magnetic orders were compared without spin–orbit coupling, which is strong on Ir, and can change which is lowest.", "r²SCAN+U can choose the wrong magnetic order, or give one to a crystal that really has none."], "caution": "The crystal's structure or ground state is in some doubt; see the notes after the results.", "structure": {"cell": {"a": 5.008, "c": 8.592}, "sites": [["Ni", "2b", 0, 0, 0], ["Fe", "2c", "1/3", "2/3", 0.25], ["Ir", "2d", "2/3", "1/3", 0.25], ["O", "12i", 0.0115, 0.3529, 0.6275]], "relaxed_in": "r²SCAN+U (U = 2.4 eV on Ni and 2.5 eV on Fe)", "starting_structure": "a calculated one from the Alexandria database"}, "values": {"mean_charges_e": {"Ni": 1.45, "Fe": 1.93, "Ir": 2.33, "O": -0.95}, "mean_basin_volumes_Å3": {"Ni": 8.8, "Fe": 7.2, "Ir": 10.2, "O": 11.2}}, "ground_state": {"method": "r²SCAN+U", "program": "our DFT code", "energy_above_hull_meV_per_atom": 139, "magnetic_order": "ferrimagnetic"}, "notes_on_the_results": {"notes": ["The remaining notes are on the crystal's structure and ground state.", "The crystal comes out as a metal with its U, which suits insulators: a U favours moments, and an order of charges or orbitals that would open a gap can be missed."]}, "run_times": {"this_property": ["Our DFT code, r²SCAN+U single point with Bader charges (18 atoms, 600 k-points, spin-polarised): 33 s on 16 vCPUs (AMD EPYC)."]}}